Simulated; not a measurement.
{"formula": "ScVIr2Sb2", "space_group": "Pmn2_1", "property": "electric field gradients and quadrupole couplings", "method": {"name": "r²SCAN", "program": "dft", "known_error": "These runs use's own PAW data, which differ from the ground state's."}, "notes": ["The gradients are for atoms at rest. Vzz is the tensor's principal value of largest size. A coupling is the size of eQVzz/h, for the isotope's tabulated quadrupole moment Q (Stone, IAEA, INDC(NDS)-0833, 2021). A site's number counts its element's sites in the structure's order.", "Spin–orbit coupling is left out, which can move the gradients at and beside Ir and Sb. In our tests it moved some heavy elements' by next to nothing, and Bi's in Bi₂Se₃ by over half."], "caution": "The crystal's structure or ground state is in some doubt; see the notes after the results.", "structure": {"cell": {"a": 4.385, "b": 8.698, "c": 6.157}, "sites": [["Sc", "2a", 0, 0.1258, 0], ["V", "2a", 0, 0.6212, 0.0227], ["Ir", "2a", 0, 0.3887, 0.2795], ["Ir", "2a", 0, 0.8547, 0.2392], ["Sb", "2a", 0, 0.1217, 0.4952], ["Sb", "2a", 0, 0.6285, 0.531]], "relaxed_in": "r²SCAN", "starting_structure": "a calculated one from the Open Quantum Materials Database"}, "values": {"sites": {"Sc": {"Vzz_1e21_V_per_m2": 1.06, "asymmetry": 0.23, "isotope": "45Sc", "quadrupole_coupling_size_MHz": 5.66, "highest_NQR_line_MHz": 1.21}, "V": {"Vzz_1e21_V_per_m2": -1.33, "asymmetry": 0.17, "isotope": "51V", "quadrupole_coupling_size_MHz": 1.67, "highest_NQR_line_MHz": 0.358}, "Ir1": {"Vzz_1e21_V_per_m2": -8.05, "asymmetry": 0.25, "Vzz_axis": "along its bonds to Sb and Sc", "isotope": "191Ir", "quadrupole_coupling_size_MHz": 159, "highest_NQR_line_MHz": 80.3}, "Ir2": {"Vzz_1e21_V_per_m2": 18.4, "asymmetry": 0.33, "Vzz_axis": "towards a neighbouring V", "isotope": "191Ir", "quadrupole_coupling_size_MHz": 364, "highest_NQR_line_MHz": 185}, "Sb1": {"Vzz_1e21_V_per_m2": -4.02, "asymmetry": 0.72, "isotope": "121Sb", "quadrupole_coupling_size_MHz": 52.7, "highest_NQR_line_MHz": 14.6}, "Sb2": {"Vzz_1e21_V_per_m2": 2.57, "asymmetry": 0.73, "isotope": "121Sb", "quadrupole_coupling_size_MHz": 33.8, "highest_NQR_line_MHz": 9.34}}}, "ground_state": {"method": "r²SCAN", "program": "dft", "energy_above_hull_meV_per_atom": 0, "magnetic_order": "none"}, "notes_on_the_results": {"notes": ["By Löwdin's projections in the DFT code, Ir1's d orbitals hold 8.16 electrons, and dxy + dx²−y² − (dxz + dyz)/2 − dz² is −0.09, with z along the axis of Vzz; Ir2's d orbitals hold 8.18 electrons, and dxy + dx²−y² − (dxz + dyz)/2 − dz² is +0.17, with z along the axis of Vzz. These counts move charge from anions to cations, so they compare only between sites with like neighbours, and to about 0.03 electron. A positive imbalance makes Vzz more positive, but uneven p orbitals, which aren't counted, often outweigh it.", "The gradient at Ir1 and Ir2 is less sure than the known error says.", "The remaining notes are on the crystal's structure and ground state.", "In r²SCAN, a gap as narrow as this crystal's is often half the real one, or less."]}, "run_times": {"this_property": ["r²SCAN single point with electric field gradients (12 atoms, 180 k-points): 41 s on 4 vCPUs (Intel Xeon).", "r²SCAN single point (12 atoms, 180 k-points): 48 s on 4 vCPUs (AMD EPYC).", "Together these used 5.9 vCPU-minutes."]}}